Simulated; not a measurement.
{"material": "Cu(111) on SnO₂-ended BaSnO₃(001) (cubic perovskite structure)", "family": "metal films on oxides and halides", "design": {"metal": "Cu(111)", "substrate": "BaSnO3(001):SnO2"}, "interface": "Cu(111) on SnO₂-ended BaSnO₃(001) (cubic perovskite structure)", "metal_structure": "fcc", "model": "A clean film on a clean face, at 0 K. It is strained to a common cell with at least six of its atoms to a layer, and never to a smaller one or a multiple of that, even where the two lattices match, so it usually meets the face at many different sites. The work of adhesion is the work to part them, or twice the metal's surface energy if that is less. The contact angle follows from it by the Young–Dupré equation.", "method": "r²SCAN+rVV10 with PAW at 450 eV, in the DFT code. The learned potential PET-MAD searched for the face's reconstruction and the film's placing, and DFT relaxed the lowest that it found, with the ceramic's lower half held and the film's outer layers rigid. There is no dipole correction. Each material's crystal and surface energy, and an insulator's band edges, were calculated once beforehand, and aren't among this design's timed runs.", "check_against_measurements": {"summary": "The work of adhesion was compared with published wetting, mostly read at second hand (Harding 1970, Ogino 1973, Li 1992, Gladkikh 2015, and others). Nearly all is of liquid drops, whose works were divided by 0.78, the median ratio of the liquids' measured tensions to the calculated surface energies. On 46 pairs, changes were 0.73 J/m² off, against 0.84 for predicting none, but changes of substrate alone were no better than predicting none, and Fe, Co and Ni on silica came out about 1 J/m² too low. So the least change is supported only for a change of metal. A single contact angle, fitted to all pairs, does better, at 0.60. Pairs that reacted in the laboratory were left out, though some are allowed here, such as Ti on MgO. The angle was not scored, and the height and the barrier are unchecked. Three pairs that were found later, on Y₂O₃ and BaTiO₃, were missed by 0.4 to 0.6 J/m², and leave those figures nearly as they are. Only 16 of the listed crystals were compared, so the rest are unchecked, as are films of Sb, Bi and compounds.", "properties": {"work of adhesion": {"bar": "missed, with an error in a change of 0.73 J/m² where at most 0.45 was allowed, and 73% of signs right where 80% were needed", "least_change_taken_as_resolved": "0.8 J/m²"}}, "failed": {"a work of adhesion's change between two substrates": "an error in a change of 0.68 J/m², against a bar of 0.45 and 0.60 for predicting no change"}}, "warnings": ["A barrier below about 1 eV may be no barrier at all, since r²SCAN's Fermi level stops near its own conduction edge, which lies up to 0.8 eV below HSE06's."], "work_of_adhesion_J_per_m2": 1.54, "work_to_part_J_per_m2": 1.54, "work_to_part_before_sides_relax_J_per_m2": 1.75, "work_to_part_by_PET_MAD_J_per_m2": 1.18, "given_back_as_sides_relax_J_per_m2": {"film": 0.1, "ceramic": 0.11}, "contact_angle_degrees": 100, "metal_surface_energy_J_per_m2": 1.85, "ceramic_surface_energy_mean_of_both_faces_J_per_m2": 1.4, "first_layer_above_highest_ceramic_atom_angstrom": 2.14, "first_layer_to_nearest_ceramic_atom": {"Cu–Ba": {"least_angstrom": 4.38, "mean_angstrom": 4.66, "film_atoms": 15, "film_atoms_near_the_least": 10, "near_means_within_angstrom": 0.35}, "Cu–O": {"least_angstrom": 2.16, "mean_angstrom": 2.55, "film_atoms": 15, "film_atoms_near_the_least": 8, "near_means_within_angstrom": 0.35}, "Cu–Sn": {"least_angstrom": 2.52, "mean_angstrom": 2.85, "film_atoms": 15, "film_atoms_near_the_least": 9, "near_means_within_angstrom": 0.35}}, "in_the_top_angstrom_of_a_cell_of_the_bare_face": "2 O and 1 Sn", "area_angstrom2": 84.8, "film_principal_strains": [0.0344, -0.0046], "angle_as_laid_between_film_shortest_in_plane_bond_and_face_shortest_repeat_degrees": 12.5, "k_mesh": [3, 3, 1], "electron_barrier_with_HSE06_edges_eV": 0.08, "ceramic_HSE06_gap_on_its_mesh_eV": 2.64, "barrier_range_over_the_middle_atoms_eV": 0.51, "barrier_definition": "The bulk's HSE06 conduction edge, lined up on the electrostatic potential at the slab's middle atoms, less the slab's r²SCAN+rVV10 Fermi level. The range is the span of those atoms' line-ups. That span is between single sites of a thin, relaxed slab, and isn't the mean's error. In 173 test designs the innermost atoms alone moved the mean by at most about 0.25 eV.", "bulk_HSE06_and_r2SCAN_edges_seconds_on_16_CPUs": 5, "structure_relaxed_by_PET_MAD": {"cell_angstrom": [[4.118, 8.237, 0.0], [-8.237, 4.118, 0.0], [0.0, 0.0, 25.633]], "elements": ["Ba", "Ba", "Ba", "Ba", "Ba", "O", "O", "O", "O", "O", "Sn", "Sn", "Sn", "Sn", "Sn", "O", "O", "O", "O", "O", "O", "O", "O", "O", "O", "Ba", "Ba", "Ba", "Ba", "Ba", "O", "O", "O", "O", "O", "Sn", "Sn", "Sn", "Sn", "Sn", "O", "O", "O", "O", "O", "O", "O", "O", "O", "O", "Cu", "Cu", "Cu", "Cu", "Cu", "Cu", "Cu", "Cu", "Cu", "Cu", "Cu", "Cu", "Cu", "Cu", "Cu", "Cu", "Cu", "Cu", "Cu", "Cu", "Cu", "Cu", "Cu", "Cu", "Cu", "Cu", "Cu", "Cu", "Cu", "Cu", "Cu", "Cu", "Cu", "Cu", "Cu", "Cu", "Cu", "Cu", "Cu", "Cu", "Cu", "Cu", "Cu", "Cu", "Cu", "Cu", "Cu", "Cu", "Cu", "Cu", "Cu", "Cu", "Cu", "Cu", "Cu", "Cu", "Cu", "Cu", "Cu", "Cu"], "positions_angstrom": [[-4.118, 4.118, 5.596], [-4.118, 8.236, 5.596], [-4.118, 12.355, 5.596], [0.0, 4.118, 5.596], [0.0, 8.236, 5.596], [-2.059, 6.178, 5.5], [-2.059, 10.296, 5.5], [-6.177, 6.178, 5.5], [2.059, 6.178, 5.5], [-2.059, 2.06, 5.5], [-2.059, 6.177, 7.538], [-2.059, 10.296, 7.538], [-6.178, 6.177, 7.538], [2.059, 6.177, 7.538], [-2.059, 2.059, 7.538], [-4.118, 6.177, 7.538], [-4.118, 10.296, 7.538], [0.0, 2.059, 7.538], [0.0, 6.177, 7.538], [-4.118, 2.059, 7.538], [-2.059, 4.118, 7.538], [-2.059, 8.237, 7.538], [-6.178, 4.118, 7.538], [2.059, 4.118, 7.538], [2.059, 8.237, 7.538], [-4.118, 4.121, 9.617], [-4.136, 8.235, 9.61], [0.004, -0.018, 9.612], [-0.007, 4.134, 9.613], [0.014, 8.239, 9.606], [-2.058, 6.078, 9.641], [-2.039, 10.398, 9.638], [-6.109, 6.161, 9.631], [2.046, 6.174, 9.676], [-2.136, 2.075, 9.632], [-2.092, 6.236, 11.679], [-2.027, 10.238, 11.677], [-6.217, 6.158, 11.662], [2.066, 6.178, 11.724], [-2.021, 2.074, 11.663], [-4.163, 6.262, 11.816], [-4.087, 10.352, 11.791], [-0.001, 2.063, 11.454], [-0.025, 6.136, 11.864], [-4.073, 1.965, 11.847], [-2.195, 4.144, 11.834], [-2.057, 8.238, 11.358], [-6.038, 4.09, 11.849], [-6.244, 8.223, 11.799], [2.138, 8.248, 11.786], [-3.17, 13.58, 14.06], [-3.766, 11.023, 13.914], [-0.097, 16.835, 14.058], [-0.524, 14.379, 13.919], [-5.029, 15.163, 14.06], [-5.679, 12.696, 13.902], [-6.164, 10.258, 14.264], [-2.514, 16.054, 13.902], [-6.87, 16.796, 13.885], [-7.668, 14.377, 13.938], [-8.124, 11.893, 14.033], [-4.433, 17.708, 13.918], [-1.319, 11.96, 13.894], [-10.048, 13.544, 14.173], [-6.392, 19.318, 14.187], [-2.077, 14.6, 15.984], [-2.672, 12.118, 15.999], [-3.26, 9.679, 16.077], [0.341, 15.416, 16.07], [-3.992, 16.264, 15.983], [-4.604, 13.776, 16.039], [-5.106, 11.372, 16.065], [-1.566, 17.042, 16.089], [-5.945, 17.834, 16.035], [-6.534, 15.414, 15.999], [-7.064, 12.971, 15.995], [-3.538, 18.729, 16.095], [-8.407, 17.067, 15.935], [-8.971, 14.658, 16.042], [-9.511, 12.156, 16.112], [-1.095, 15.662, 18.077], [-1.644, 13.191, 18.077], [-2.193, 10.72, 18.077], [-2.742, 8.249, 18.077], [-3.016, 17.309, 18.077], [-3.566, 14.838, 18.077], [-4.115, 12.367, 18.077], [-4.664, 9.896, 18.077], [-4.938, 18.956, 18.077], [-5.487, 16.485, 18.077], [-6.036, 14.014, 18.077], [-6.586, 11.543, 18.077], [-7.409, 18.132, 18.077], [-7.958, 15.662, 18.077], [-8.508, 13.191, 18.077], [-3.108, 13.465, 20.133], [-3.657, 10.994, 20.133], [-0.088, 16.76, 20.133], [-0.637, 14.289, 20.133], [-5.03, 15.112, 20.133], [-5.579, 12.642, 20.133], [-6.128, 10.17, 20.133], [-2.559, 15.936, 20.133], [-6.952, 16.76, 20.133], [-7.501, 14.289, 20.133], [-8.05, 11.818, 20.133], [-4.481, 17.583, 20.133], [-1.186, 11.818, 20.133], [-9.972, 13.465, 20.133], [-6.403, 19.231, 20.133]]}, "structure_relaxed_by_DFT": {"cell_angstrom": [[4.118, 8.237, 0.0], [-8.237, 4.118, 0.0], [0.0, 0.0, 25.633]], "elements": ["Ba", "Ba", "Ba", "Ba", "Ba", "O", "O", "O", "O", "O", "Sn", "Sn", "Sn", "Sn", "Sn", "O", "O", "O", "O", "O", "O", "O", "O", "O", "O", "Ba", "Ba", "Ba", "Ba", "Ba", "O", "O", "O", "O", "O", "Sn", "Sn", "Sn", "Sn", "Sn", "O", "O", "O", "O", "O", "O", "O", "O", "O", "O", "Cu", "Cu", "Cu", "Cu", "Cu", "Cu", "Cu", "Cu", "Cu", "Cu", "Cu", "Cu", "Cu", "Cu", "Cu", "Cu", "Cu", "Cu", "Cu", "Cu", "Cu", "Cu", "Cu", "Cu", "Cu", "Cu", "Cu", "Cu", "Cu", "Cu", "Cu", "Cu", "Cu", "Cu", "Cu", "Cu", "Cu", "Cu", "Cu", "Cu", "Cu", "Cu", "Cu", "Cu", "Cu", "Cu", "Cu", "Cu", "Cu", "Cu", "Cu", "Cu", "Cu", "Cu", "Cu", "Cu", "Cu", "Cu", "Cu", "Cu"], "positions_angstrom": [[-4.118, 4.118, 5.596], [-4.118, 8.236, 5.596], [-4.118, 12.355, 5.596], [0.0, 4.118, 5.596], [0.0, 8.236, 5.596], [-2.059, 6.178, 5.5], [-2.059, 10.296, 5.5], [-6.177, 6.178, 5.5], [2.059, 6.178, 5.5], [-2.059, 2.06, 5.5], [-2.059, 6.177, 7.538], [-2.059, 10.296, 7.538], [-6.178, 6.177, 7.538], [2.059, 6.177, 7.538], [-2.059, 2.059, 7.538], [-4.118, 6.177, 7.538], [-4.118, 10.296, 7.538], [0.0, 2.059, 7.538], [0.0, 6.177, 7.538], [-4.118, 2.059, 7.538], [-2.059, 4.118, 7.538], [-2.059, 8.237, 7.538], [-6.178, 4.118, 7.538], [2.059, 4.118, 7.538], [2.059, 8.237, 7.538], [-4.117, 4.118, 9.637], [-4.137, 8.234, 9.625], [0.006, -0.023, 9.622], [-0.005, 4.139, 9.62], [0.02, 8.238, 9.623], [-2.071, 6.084, 9.616], [-2.035, 10.392, 9.617], [-6.101, 6.149, 9.607], [2.054, 6.178, 9.638], [-2.138, 2.08, 9.606], [-2.079, 6.226, 11.656], [-2.037, 10.241, 11.658], [-6.219, 6.166, 11.637], [2.065, 6.177, 11.694], [-2.018, 2.068, 11.636], [-4.158, 6.25, 11.784], [-4.096, 10.334, 11.737], [-0.0, 2.061, 11.404], [-0.017, 6.147, 11.774], [-4.074, 1.981, 11.799], [-2.178, 4.138, 11.79], [-2.058, 8.234, 11.359], [-6.058, 4.096, 11.817], [-6.241, 8.224, 11.713], [2.132, 8.249, 11.719], [-3.167, 13.584, 14.004], [-3.75, 11.048, 13.884], [-0.114, 16.866, 14.003], [-0.555, 14.4, 13.878], [-5.037, 15.179, 14.001], [-5.66, 12.708, 13.869], [-6.173, 10.268, 14.213], [-2.532, 16.06, 13.864], [-6.896, 16.825, 13.849], [-7.641, 14.38, 13.901], [-8.116, 11.893, 13.98], [-4.465, 17.712, 13.875], [-1.295, 11.946, 13.85], [-10.039, 13.544, 14.121], [-6.41, 19.345, 14.126], [-2.084, 14.608, 15.935], [-2.672, 12.125, 15.949], [-3.254, 9.677, 16.024], [0.333, 15.432, 16.011], [-4.01, 16.267, 15.934], [-4.603, 13.78, 15.981], [-5.108, 11.369, 16.013], [-1.571, 17.053, 16.032], [-5.954, 17.853, 15.974], [-6.53, 15.42, 15.947], [-7.072, 12.971, 15.949], [-3.539, 18.731, 16.04], [-8.415, 17.074, 15.89], [-8.973, 14.663, 15.987], [-9.514, 12.157, 16.052], [-1.095, 15.659, 18.016], [-1.644, 13.188, 18.016], [-2.193, 10.717, 18.016], [-2.742, 8.246, 18.016], [-3.016, 17.307, 18.016], [-3.566, 14.836, 18.016], [-4.115, 12.365, 18.016], [-4.664, 9.894, 18.016], [-4.938, 18.954, 18.016], [-5.488, 16.483, 18.016], [-6.037, 14.012, 18.016], [-6.586, 11.541, 18.016], [-7.409, 18.13, 18.016], [-7.958, 15.659, 18.016], [-8.508, 13.188, 18.016], [-3.108, 13.463, 20.072], [-3.657, 10.992, 20.072], [-0.088, 16.758, 20.072], [-0.637, 14.286, 20.072], [-5.03, 15.11, 20.072], [-5.579, 12.639, 20.072], [-6.128, 10.168, 20.072], [-2.559, 15.934, 20.072], [-6.952, 16.758, 20.072], [-7.501, 14.286, 20.072], [-8.05, 11.816, 20.072], [-4.481, 17.581, 20.072], [-1.186, 11.816, 20.072], [-9.972, 13.463, 20.072], [-6.403, 19.228, 20.072]]}, "run_times": ["search of a film's placings with PET-MAD (110 atoms): 72 s on 16 vCPUs (AMD EPYC).", "r²SCAN+rVV10 relaxation of a slab, 5 runs (50 to 110 atoms): 41 to 392 s each on 16 vCPUs (AMD EPYC, Intel Xeon).", "r²SCAN+rVV10 levels of a slab (110 atoms): 139 s on 16 vCPUs (Intel Xeon)."]}